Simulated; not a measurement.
{"guest": "O", "face": "Rh(111)", "about": "O in place of Rh, from the face inwards. That bears on whether it gathers at the face of a growing film of Rh, or is buried in it. The face was cut from the crystal with a = 3.81 Å. In r²SCAN+rVV10 a thinner clean slab has a lower magnetic state, which isn't used.", "method": "Plane-wave PAW DFT in VASP 6.6.1, with its usual datasets at 450 eV. rev-vdW-DF2 made the structures, from the proposals of the learned potential PET-MAD. RPBE, BEEF-vdW and r²SCAN+rVV10 are single points on those, with all lengths scaled to each one's own lattice. The face is an ideal one, in a small cell with no other defect, and energies are electronic unless they say otherwise. The slab is Rh54, 10.9 Å thick with its lowest 18 atoms held, in a cell of 0.56 nm² by 24.5 Å. Its k-mesh is 3×3 for structures and 4×4 shifted for energies, which are extrapolated from a Gaussian smearing of 0.2 eV, and have a dipole correction. The slab's runs have no spin, and each state was tested for a magnet from one start in rev-vdW-DF2. Against rev-vdW-DF2's, lengths are +1.2% in RPBE, +1.2% in BEEF-vdW, -0.3% in r²SCAN+rVV10. The guest is counted from H2O less H2, in the gas, and the atom that it replaces from solid Rh.", "search": "One Rh atom was replaced in each of 3 of its planes. At each site, PET-MAD relaxed 32 starts up to 1.5 Å off the site, and DFT the lowest one or two that stayed within 2.4 Å of it and left the other atoms on theirs. Any structure in which whole planes of the film had slid was set aside, even if lower, since these values are for the unfaulted film. The guest may be lower between the atoms, on top of the face, or where a neighbour has filled the site, none of which is sought here, and nor is any barrier.", "known_errors": ["Our check against measurements, mostly quoted ones, had only lone atoms in pure metals, with no halogen and only two on a lattice site. It added the interstitials' zero-point energies. For the deepest H's energy against the enthalpy of solution in the bulk, in 14 cases (H), rev-vdW-DF2 was off by a mean 0.11 eV (24% of their mean size), and by 21% in the changes between them, which met our mark. The first figure is 42% in RPBE, 52% in BEEF-vdW and 23% in r²SCAN+rVV10. For the face's state against the deepest, beside the enthalpy of segregation, in 15 cases (C, S, Si and H), rev-vdW-DF2 was off by a mean 0.29 eV (23% of their mean size), and by 56% in the changes between them, which missed our mark. The first figure is 25% in RPBE, 25% in BEEF-vdW and 30% in r²SCAN+rVV10. Those on a lattice site were off by 0.70 eV (50%) and 0.75 eV (79%), against measurements that we had marked beforehand as weak.", "In random samples, the differences between a case's states and tops moved by a mean 0.01 eV (1% of their mean size) and at most 0.10 eV, in 174 cases, with two more k-points each way in rev-vdW-DF2. Lone atoms' formation energies then moved by a mean 0.01 eV (1% of their mean size) and at most 0.14 eV, in 171 cases. The Bader charges' grid wasn't tested.", "Our DFT code, a second code with its own datasets, differed on the energies between states and tops by a mean 0.02 eV (1% of their mean size) and at most 0.14 eV, in 122 cases, and in r²SCAN+rVV10 by a mean 0.02 eV (1% of their mean size) and at most 0.15 eV, in 122 cases. It didn't repeat the formation energies.", "On lattice sites, a larger slab moved those differences in rev-vdW-DF2 by a mean 0.11 eV (13% of their mean size) and at most 0.53 eV, in 18 cases, and the formation energies by a mean 0.09 eV (5% of their mean size) and at most 0.59 eV, in 20 cases.", "Between the atoms, a larger slab moved those differences in rev-vdW-DF2 by a mean 0.08 eV (4% of their mean size) and at most 0.37 eV, in 9 cases, and the formation energies by a mean 0.05 eV (4% of their mean size) and at most 0.20 eV, in 9 cases.", "With three times the starts, on the same potential, 1 of 119 states and 1 of 15 tops were new or over 0.05 eV lower."], "sites": [{"site_under_the_outermost_atoms_Å": 0.0, "the_guest_lies": "beside or over the vacancy, rather than in it", "formation_energy_eV": {"rev-vdW-DF2": 1.66, "RPBE": 1.83, "BEEF-vdW": 1.67, "r²SCAN+rVV10": 1.75, "range": "0.17 eV, 10% of their mean size", "signs": "agree"}, "energy_over_that_at_4.3_Å_eV": {"rev-vdW-DF2": -2.02, "RPBE": -2.1, "BEEF-vdW": -2.01, "r²SCAN+rVV10": -1.97, "range": "0.13 eV, 6% of their mean size", "signs": "agree"}, "in_rev-vdW-DF2": {"move_off_the_site_Å": 2.02, "height_over_the_clean_face's_outermost_atoms_Å": 1.13, "nearest_neighbours_Å": {"Rh": [1.89, 1.89]}, "bader_charge_e": -0.69, "largest_move_of_a_film_atom_Å": 0.08, "it_and_its_neighbours_Å": "O 0.00 0.00 1.13; Rh -0.12 1.54 0.06; Rh 1.28 -0.88 0.06"}}, {"site_under_the_outermost_atoms_Å": 2.2, "the_guest_lies": "beside or over the vacancy, rather than in it", "formation_energy_eV": {"rev-vdW-DF2": 3.4, "RPBE": 3.63, "BEEF-vdW": 3.41, "r²SCAN+rVV10": 3.42, "range": "0.23 eV, 7% of their mean size", "signs": "agree"}, "energy_over_that_at_4.3_Å_eV": {"rev-vdW-DF2": -0.28, "RPBE": -0.3, "BEEF-vdW": -0.26, "r²SCAN+rVV10": -0.31, "range": "0.05 eV, 17% of their mean size", "signs": "agree"}, "in_rev-vdW-DF2": {"move_off_the_site_Å": 1.24, "height_over_the_clean_face's_outermost_atoms_Å": -0.92, "nearest_neighbours_Å": {"Rh": [1.94, 1.94, 1.94]}, "bader_charge_e": -0.73, "largest_move_of_a_film_atom_Å": 0.13, "it_and_its_neighbours_Å": "O 0.00 0.00 -0.92; Rh -1.46 -0.84 0.05; Rh 0.00 1.68 0.05; Rh 1.46 -0.84 0.05"}}, {"site_under_the_outermost_atoms_Å": 4.3, "the_guest_lies": "beside or over the vacancy, rather than in it", "formation_energy_eV": {"rev-vdW-DF2": 3.68, "RPBE": 3.93, "BEEF-vdW": 3.67, "r²SCAN+rVV10": 3.73, "range": "0.26 eV, 7% of their mean size", "signs": "agree"}, "in_rev-vdW-DF2": {"move_off_the_site_Å": 1.03, "height_over_the_clean_face's_outermost_atoms_Å": -4.65, "nearest_neighbours_Å": {"Rh": [2.0, 2.0, 2.0]}, "bader_charge_e": -0.75, "largest_move_of_a_film_atom_Å": 0.07, "it_and_its_neighbours_Å": "O 0.00 0.00 -4.65; Rh -0.51 1.90 -4.32; Rh -1.90 -0.51 -4.32; Rh -0.46 0.26 -6.58"}}], "run_times": ["rev-vdW-DF2 single points on a crystal at several volumes in VASP (1 atoms): 361 s on 16 vCPUs (AMD EPYC).", "RPBE single points on a crystal at several volumes in VASP (1 atoms): 28 s on 16 vCPUs (Intel Xeon).", "BEEF-vdW single points on a crystal at several volumes in VASP (1 atoms): 242 s on 16 vCPUs (Intel Xeon).", "r²SCAN+rVV10 single points on a crystal at several volumes in VASP (1 atoms): 82 s on 16 vCPUs (AMD EPYC).", "a search with the learned potential PET-MAD, 4 runs (54 atoms): 51 to 76 s each on 16 vCPUs (AMD EPYC).", "rev-vdW-DF2 relaxation of a slab in VASP, with the learned potential PET-MAD choosing the steps, 8 runs (54 atoms): 789 to 1,538 s each on 16 vCPUs (AMD EPYC, Intel Xeon).", "rev-vdW-DF2 single point on a slab in VASP, with Bader's charges by critic2, 5 runs (54 atoms): 859 to 1,159 s each on 16 vCPUs (AMD EPYC).", "RPBE, BEEF-vdW and r²SCAN+rVV10 single points on a slab in VASP, 4 runs (54 atoms): 2,144 to 4,978 s each on 16 vCPUs (AMD EPYC, Intel Xeon).", "rev-vdW-DF2 test for spin in VASP, 4 runs (54 atoms): 3,159 to 7,492 s each on 16 vCPUs (AMD EPYC).", "rev-vdW-DF2 relaxation of a molecule, and its single points in four functionals, in VASP, 2 runs (2 to 3 atoms): 132 to 209 s each on 16 vCPUs (AMD EPYC)."]}